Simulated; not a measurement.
{"formula": "Pt", "space_group": "Fm-3m", "property": "sound speeds, the Debye temperature, and rough estimates of the thermal conductivity", "method": {"name": "Christoffel's equation for sound, starting from the crystal as relaxed in rev-vdW-DF2", "program": "VASP 6.6.1", "run_in": "rev-vdW-DF2", "by_quantity": ["Debye temperature, longitudinal speed of sound, transverse speed of sound: rev-vdW-DF2, from the elastic constants"], "in_general": "The elastic constants, from strained cells in the ground state's own method, give the speeds and the Debye temperature. Cahill's model gives the conductivity of a glass, and Slack's formula a rough one for the crystal, with no scattering calculated and the anharmonicity guessed from Poisson's ratio. In our test on 51 measured crystals, with r²SCAN's elastic constants, Slack's was typically off by a factor of 2.6, either way. The ground state's own program gives the stresses. Our own scripts fit the elastic constants to them, and apply the published formulas."}, "values": {"longitudinal_sound_speed_of_a_polycrystal_in_km/s": 4.0, "shear_sound_speed_of_a_polycrystal_in_km/s": 1.61, "Debye_mean_of_the_sound_speeds_in_km/s": 1.83, "highest_sound_speed_in_any_direction_in_km/s": 4.07, "lowest_sound_speed_in_any_direction_in_km/s": 1.45, "acoustic_impedance_of_a_polycrystal_in_MRayl": 84.1, "Debye_temperature_from_the_elastic_constants_in_K": 218, "least_lattice_thermal_conductivity_at_300_K_by_Cahill's_model_in_W/(m_K)": 0.61, "lattice_thermal_conductivity_at_300_K_by_Slack's_formula_in_W/(m_K)": null}, "structure": {"cell": {"a": 3.95}, "sites": [["Pt", "4a", 0, 0, 0]], "relaxed_in": "rev-vdW-DF2", "starting_structure": "a measured one from the Crystallography Open Database"}, "notes_on_the_results": {"notes": ["Sound, from the elastic constants by VASP's rev-vdW-DF2: in a polycrystal 4.00 km/s lengthwise and 1.61 in shear, from a bulk modulus of 263 GPa, a shear modulus of 54.8 GPa and a density of 21.02 g/cm³. Its acoustic impedance is 84.1 MRayl.", "The three waves' speeds in km/s are 3.92, 1.73 and 1.73 along a. Over all directions they range from 1.45 to 4.07.", "Debye temperature: 218 K, from a mean speed of 1.83 km/s, which is over the single crystal's directions and weights the slowest waves most.", "Cahill's model gives 0.61 W/(m K) at 300 K for the conductivity that its lattice would have as a glass, which is roughly the least that it could have.", "In rev-vdW-DF2 it is a metal, whose electrons carry and scatter heat, so Slack's estimate is left out."]}, "run_times": {"this_calculation": ["The learned potential PET-OMat, finite-difference Hessian to precondition DFT's relaxation, 2 runs (1 atom): 1 s each on 4 vCPUs (AMD EPYC).", "VASP, rev-vdW-DF2 relaxation in a fixed cell for the elastic constants, 2 runs (1 atom, 29×29×29 k-mesh, 1 step): 81 to 94 s each on 16 vCPUs.", "Together these used 47 vCPU-minutes."]}}